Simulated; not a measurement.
{"material": "amorphous La₀.₅Mg₀.₅O₀.₉₁N₀.₂₃ on GaN", "family": "amorphous insulators on GaN and silicon carbide", "design": {"channel": "GaN", "host": "La", "guest": "Mg", "share": 0.5, "nitrogen": 0.2}, "what": "band alignment of amorphous La₀.₅Mg₀.₅O₀.₉₁N₀.₂₃ on GaN(0001)", "method": "The line-up is the mean of 10 stacks in r²SCAN, and the insulator's edges are the median of 6 vibrating cells in dielectric-dependent PBE0. All were quenched with the learned potential PET-MAD. The channel's edges are HSE06's, with spin–orbit coupling. The code is our DFT code, but for the channel's lattice and spin–orbit shift and the permittivity, which are VASP's. The interfaces are abrupt, with no interlayer. A stack has a gap if r²SCAN gives it over 0.3 eV at its one k-point. The others are averaged in, and the barriers are unsound if they are the majority. The optical permittivity is from r²SCAN in VASP.", "check_against_measurements": {"summary": "Barriers for holes were compared with 18 photoemission values from three groups, mostly of simple oxides on GaN. A change of insulator within one group's values was 0.63 eV off, against 1.03 eV for predicting no change, but among the metal oxides alone it was hardly better than predicting no change. Barriers for electrons failed the same check (1.6 eV off, no better than no change), and oxynitrides, the interface's own dipole and the other properties are unchecked.", "properties": {"barrier for holes": {"bar": "missed, with an error in a change of 0.63 eV, where 0.5 was allowed and predicting no change gives 1.03", "least_change_taken_as_resolved": "0.65 eV"}}, "failed": {"barrier for electrons": "an error in a change of 1.63 eV, against a bar of 0.50 and 1.60 for predicting no change"}}, "known_limit": "Against 12 measured cases on GaN and SiC, ten of this method's conduction edges were within about 0.8 eV, as often high as low. MgO's was about 3 eV too low, and that of an oxide of Al and Ti 1.5 eV too high. So a change in the barrier for electrons between insulators was no better than predicting none.", "caveats": ["By our own rule, a cell is partly crystallised if its cations' strongest Bragg peak is over half a perfect crystal's. Glassy ones have 0.15 to 0.4 of it, and some lie between.", "The hybrid's gaps of these glasses can miss those of real films by about 2 eV either way. Silica's is 9.9 eV against a measured 8.9 (Afanas'ev and Stesmans, 2000), and MgO's barriers on GaN are 2.3 eV for holes and 0.1 for electrons, against a measured 1.2 and 2.8 (Supardan and colleagues, 2019)."], "why_null": "On GaN, this method put the conduction edge about 3 eV too low for MgO, and 1.5 eV too high for an oxide of Al and Ti, so it gives no barrier for electrons for insulators like those.", "against_photoemission": "This very pair wasn't compared. In the check's La₂O₃ on GaN, the barrier for holes is 0.97 eV below one group's measured value. In the check's MgO on GaN, the insulator's conduction edge over the channel's valence edge is 2.91 eV below one group's measured value, and the barrier for holes is 1.12 eV above one group's measured value. Nitrogen moves the valence edge, and this design may miss by another amount.", "percent_of_stacks_with_a_gap": 100.0, "channel_gap_ev": 3.154, "values": {"electron_barrier_ev": null, "hole_barrier_ev": -0.678, "insulator_gap_ev": 3.403, "density_g_cm3": 4.919, "optical_permittivity": 4.218}, "standard_errors_of_sampling": {"electron_barrier_ev": null, "hole_barrier_ev": 0.144, "insulator_gap_ev": 0.185, "density_g_cm3": 0.042, "optical_permittivity": 0.04}, "partly_crystallised_but_counted_with_the_rest": {"stacks": "0 of 10", "cells_of_the_glass": "0 of 6"}, "definitions": "The barrier for holes is the channel's valence edge less the insulator's, and that for electrons is the insulator's conduction edge less the channel's. By our own rule, the glass's valence edge passes over one filled level for every 20 anions, which in oxides usually puts it 0.2 to 0.7 eV under the highest, and with nitrogen can put it further. Its conduction edge passes over up to as many empty levels that are spread over fewer than ten atoms.", "run_times": ["r²SCAN and HSE06 on the channel's crystal in our DFT code (4 atoms): 11 s on 16 vCPUs (Intel Xeon).", "melt, quench and vibrations of the glass with PET-MAD, 6 runs (107 atoms): 870 to 926 s each on 4 vCPUs (Intel Xeon).", "r²SCAN relaxation of the glass in our DFT code, 6 runs (107 atoms): 137 to 635 s each on 16 vCPUs (AMD EPYC, Intel Xeon).", "levels of the glass in our DFT code, once with HSE06 and twice with dielectric-dependent PBE0, 6 runs (107 atoms): 282 to 725 s each on 16 vCPUs (AMD EPYC, Intel Xeon).", "melt and quench of the insulator on the channel with PET-MAD, 10 runs (287 atoms): 1,239 to 2,143 s each on 16 vCPUs (AMD EPYC).", "r²SCAN relaxation of the stack in our DFT code, 10 runs (377 atoms): 471 to 1,457 s each on 16 vCPUs (AMD EPYC, Intel Xeon)."]}